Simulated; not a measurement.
{"formula": "LaWN3", "space_group": "R3c", "property": "Seebeck coefficient against doping and temperature", "of": {"carriers": "electrons"}, "method": {"name": "Boltzmann equation at a constant relaxation time, on r²SCAN's bands with spin–orbit coupling", "program": "The DFT code and BoltzTraP2 26.3.1", "known_error": "In our only tests with gaps over 1 eV in r²SCAN, on three oxides and TiCoSb, whose gaps reach 2.2 eV, it fell short of all 14 measured coefficients, typically by a third."}, "notes": ["BoltzTraP2 interpolated the bands from 491 k-points that symmetry leaves distinct, and misses further points near the edges by about 1 meV.", "Each mass is that of one parabolic band with as many electrons and the same conductivity or Seebeck coefficient. Those are of the electrons alone, and count the undoped crystal's own among them.", "The values without an axis are for grains of all orientations side by side.", "While one sign of carrier conducts, the coefficient depends on how the relaxation time changes with energy, and not on its length. The second set of values has scattering in proportion to the density of states, which in doped crystals missed measurements by more, nearly always falling short, and sometimes had the wrong sign.", "The highest power factor is sought among the dopings of 10¹⁷ to 10²¹ per cm³ that give the coefficient the carriers' own sign, and leave the Fermi level within 0.5 eV of the gap.", "Doping only moves the Fermi level in the static crystal's bands, which is crude at 10²¹ per cm³. Phonon drag and polarons are left out, and whether the crystal can be so doped or so heated isn't calculated.", "The remaining notes are on the crystal's structure and ground state.", "The gap in r²SCAN is typically 20 to 30% too narrow, by our tests."], "caution": "Some of these results are doubtful; see the notes after them.", "values": {"net_doping_per_cm3": [1e+18, 1e+19, 1e+20, 1e+21], "seebeck_coefficient_microvolt_per_K": {"300 K": [-638, -440, -244, -78], "600 K": [-713, -514, -317, -130], "900 K": [-738, -555, -358, -165]}, "seebeck_coefficient_with_scattering_by_density_of_states_microvolt_per_K": {"300 K": [-618, -420, -225, -53], "600 K": [-683, -485, -287, -101], "900 K": [-709, -522, -324, -131]}, "seebeck_coefficient_by_axis_microvolt_per_K": {"a": {"300 K": [-641, -443, -246, -79], "600 K": [-715, -517, -319, -131], "900 K": [-737, -556, -358, -163]}, "c": {"300 K": [-635, -436, -239, -75], "600 K": [-709, -511, -313, -129], "900 K": [-739, -555, -358, -168]}}, "conductivity_over_relaxation_time_1e18_per_ohm_m_s": {"300 K": [0.029, 0.29, 2.9, 29], "600 K": [0.028, 0.28, 2.8, 28], "900 K": [0.028, 0.27, 2.7, 26]}, "conductivity_over_relaxation_time_by_axis_1e18_per_ohm_m_s": {"a": {"300 K": [0.026, 0.26, 2.6, 27], "600 K": [0.026, 0.26, 2.6, 26], "900 K": [0.026, 0.25, 2.5, 25]}, "c": {"300 K": [0.034, 0.34, 3.4, 33], "600 K": [0.033, 0.33, 3.3, 31], "900 K": [0.032, 0.31, 3.1, 30]}}, "undoped_seebeck_coefficient_microvolt_per_K": {"900 K": -183}, "undoped_seebeck_coefficient_with_scattering_by_density_of_states_microvolt_per_K": {"900 K": -323}, "undoped_seebeck_coefficient_by_axis_microvolt_per_K": {"a": {"900 K": -162}, "c": {"900 K": -217}}, "undoped_conductivity_over_relaxation_time_1e18_per_ohm_m_s": {"900 K": 0.005}, "undoped_conductivity_over_relaxation_time_by_axis_1e18_per_ohm_m_s": {"a": {"900 K": 0.0048}, "c": {"900 K": 0.0055}}, "undoped_carriers_of_each_sign_per_cm3": {"900 K": 1.1e+17}, "fermi_level_above_the_conduction_band_bottom_eV": {"300 K": [-0.13, -0.07, -0.01, 0.11], "600 K": [-0.31, -0.19, -0.07, 0.1], "900 K": [-0.51, -0.33, -0.15, 0.07]}, "conductivity_mass_in_electron_masses": {"300 K": [0.98, 0.98, 0.98, 0.97], "600 K": [0.99, 0.99, 0.99, 1.0], "900 K": [1.0, 1.0, 1.0, 1.1]}, "seebeck_mass_in_electron_masses": {"300 K": [3.1, 3.1, 3.0, 2.7], "600 K": [2.7, 2.7, 2.7, 2.5], "900 K": [2.5, 2.5, 2.5, 2.3]}, "highest_power_factor_over_relaxation_time_1e10_W_per_m_K2_s": {"300 K": 20, "600 K": 49, "900 K": 72}, "doping_at_that_power_factor_per_cm3": {"300 K": 3e+20, "600 K": 7e+20, "900 K": 1e+21}, "seebeck_coefficient_at_that_power_factor_microvolt_per_K": {"300 K": -150, "600 K": -156, "900 K": -168}, "gap_of_these_bands_eV": 1.37}, "structure": {"cell": {"a": 5.681, "c": 13.925}, "sites": [["La", "6a", 0, 0, 0], ["W", "6a", 0, 0, 0.2479], ["N", "18b", 0.0006, 0.4511, 0.0186]], "relaxed_in": "r²SCAN", "starting_structure": "a calculated one from the Materials Project"}, "ground_state": {"method": "r²SCAN", "program": "dft", "energy_above_hull_meV_per_atom": 0, "magnetic_order": "none"}, "notes_on_the_results": {"notes": ["The undoped crystal's own electrons and holes change the coefficient by 10 μV/K or more up to 10¹⁸ per cm³ at 900 K, and the second set's often at heavier doping and lower temperature too. Those values hang on the gap, and on giving electrons and holes the same relaxation time. r²SCAN usually makes a gap too narrow. HSE06 gives these bands a gap of 1.91 eV.", "The bands have a gap of 1.37 eV, against a gap of 1.47 eV without spin–orbit coupling. r²SCAN puts empty f bands too low and filled ones too high, so these results would be unreliable if the narrow f bands of La lay near a band edge, which this calculation doesn't tell.", "Within 0.3 eV of their bottom, the conduction bands have minima at a point near k = (0.3, 0.01, 0.32) (one valley, in one spin–orbit branch), at a point near k = (0, 0.14, 0.18) (6 valleys, in one spin–orbit branch, 0.14 eV higher) and at Γ (one valley, in one spin–orbit branch, 0.19 eV higher). Here k is in the reciprocal axes of the conventional cell. Valleys with a barrier of under 15 meV between them count as one. Where the coupling parts the spins, a valley that is named for a point may lie beside it.", "The undoped values hang on the gap, and the coefficient above all on the assumption that electrons and holes have the same relaxation time. At 300 and 600 K the gap is too wide for the sums to give them."]}, "run_times": {"this_property": ["r²SCAN+SOC single point with band energies, 3 runs (10 atoms, 4×4×4 k-mesh): from 14 s (bands at 44 k-points) to 35 s (bands at 260 k-points) on 16 vCPUs (AMD EPYC), summing to 79 s.", "BoltzTraP2, band interpolation and Boltzmann transport (10 atoms, 16 bands, 491 irreducible k-points): 8 s on 4 vCPUs (Intel Xeon).", "BoltzTraP2, band interpolation and search for valleys (10 atoms, 16 bands, 491 irreducible k-points): 4 s on 4 vCPUs (Intel Xeon).", "Together these used 22 vCPU-minutes."]}}